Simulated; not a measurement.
{"formula": "Ag3IrBr2Cl6", "space_group": "C2/m", "property": "relaxed structure and formation energy", "method": {"name": "r²SCAN+rVV10", "program": "dft"}, "notes": ["A learned potential took the relaxation's first steps, and DFT finished it. No distortion of lower symmetry was looked for, except any that an order of spins or orbitals brings, so the crystal may be unstable against one.", "The values with spin–orbit coupling rest on a further run, with no atom moved and the spins started along c. All the others leave it out.", "The hull is built from a list of measured and predicted phases of these elements, in the same method. Most of those were relaxed by a learned potential and then loosely by DFT, which in a few left the potential's cell as it was.", "In our tests the cohesive energies of 22 transition metals missed by 0.4 eV per atom on average, and a compound carries its elements' errors in proportion.", "The states at the Fermi level are averaged over about 0.1 eV.", "A label such as Ag1 counts that element's sites, in the structure's order.", "The formation energy is relative to fcc Ag, fcc Ir, solid Br₂ and Cl₂ molecules.", "Our list of phases has no other structure of this formula, so none was compared.", "Without a U, r²SCAN+rVV10 can turn an insulating oxide or halide with moments into a metal.", "r²SCAN+rVV10 can give a metal moments that are too large, or that the real one lacks, and can choose the wrong order."], "caution": "Some of these results are doubtful; see the notes after them.", "structure": {"cell": {"a": 13.696, "b": 7.183, "c": 5.67, "beta": 91.78}, "sites": [["Ag", "2a", 0, 0, 0], ["Ag", "4f", 0.25, 0.25, 0.5], ["Ir", "2d", 0, 0.5, 0.5], ["Br", "4i", 0.1806, 0, 0.2051], ["Cl", "4i", 0.3679, 0, 0.7446], ["Cl", "8j", 0.0779, 0.2686, 0.7257]], "relaxed_in": "r²SCAN+rVV10", "before_relaxation": {"source": "a calculated one from the Alexandria database", "space_group": "C2/m", "cell": {"a": 13.96, "b": 7.462, "c": 5.862, "beta": 94.5}, "sites": [["Ag", "2a", 0, 0, 0], ["Ag", "4f", 0.25, 0.25, 0.5], ["Ir", "2d", 0, 0.5, 0.5], ["Br", "4i", 0.177, 0, 0.2176], ["Cl", "4i", 0.3702, 0, 0.7257], ["Cl", "8j", 0.078, 0.2764, 0.7273]]}}, "values": {"formation_energy_eV_per_atom": -0.606, "energy_above_hull_meV_per_atom": 0, "cohesive_energy_eV_per_atom": 2.93, "band_gap_eV": 0.0, "states_at_fermi_level_per_eV_per_atom": 0.68, "unenhanced_sommerfeld_coefficient_mJ_per_K2_per_mol_of_atoms": 1.6, "density_g_per_cm3": 5.29, "volume_Å3_per_atom": 23.23, "magnetic_order": "ferromagnetic", "kind_of_order_is_decided_in_this_method": false, "net_moment_μB_per_formula_unit": 0.49, "formation_energy_with_spin_orbit_eV_per_atom": -0.612, "band_gap_with_spin_orbit_eV": 0.0, "dimensions_of_bonding": 3, "is_polar": false, "nearest_neighbours_Å": {"Ir–Cl": 2.31, "Ag–Br": 2.61}, "neighbours": {"Ag1": "2 Br at 2.70 Å and 4 Cl at 2.72 Å [AgBr₂Cl₄ octahedron, angles 83 to 97°]", "Ag2": "2 Br at 2.61 Å and 4 Cl (2 at 2.72 and 2 at 2.76 Å) [AgBr₂Cl₄ octahedron, angles 73 to 107°]", "Ir": "6 Cl (2 at 2.31 and 4 at 2.34 Å) [IrCl₆ octahedron]", "Br": "3 Ag (2 at 2.61 and 1 at 2.70 Å)", "Cl1": "1 Ir at 2.31 Å and 2 Ag at 2.76 Å", "Cl2": "1 Ir at 2.34 Å and 2 Ag at 2.72 Å"}, "shortest_distances_of_other_pairs_Å": {"Ag–Ag": 3.59, "Ag–Ir": 3.87}, "lowest_mixture_of_other_formulas": [{"formula": "Ag2IrCl6", "space_group": "R-3", "share_of_atoms": 0.75, "formation_energy_eV_per_atom": -0.705, "structure_is_by_analogy": true}, {"formula": "Ag3Br4", "space_group": "C2/m", "share_of_atoms": 0.194, "formation_energy_eV_per_atom": -0.397, "structure_is_by_analogy": true}, {"formula": "Br2", "share_of_atoms": 0.056}], "energy_above_that_mixture_meV_per_atom": -1}, "notes_on_the_results": {"notes": ["Through its 2 Br and 4 Cl, Ag1 shares corners with 8 Ag (Ag–Br/Cl–Ag 126 to 127°) and 4 Ir. Through its 2 Br and 4 Cl, Ag2 shares edges with 2 Ag and 2 Ir, and corners with 4 Ag (Ag–Br/Cl–Ag 126 to 127°). Through its 6 Cl, Ir shares edges with 4 Ag, and corners with 4 Ag.", "The magnetic order is undecided, since the lowest states are too close to rank with confidence.", "Its states at the Fermi level have no value with spin–orbit coupling, since the ground state and the further runs with it and without it don't all have the same net moment, which may or may not be the coupling's doing.", "The moments vanish in a run with spin–orbit coupling, so the magnetic order that is given may exist only without it."], "on_the_method": {"known_error": "On compounds with a large volume per atom in our tests, it missed measured formation enthalpies by 0.06 eV per atom and volumes by 1.7% on average. Its competing phases and elements may have used any of our builds. Put on one zero, their energies agreed within 0.13 meV per atom in nine of ten, but about one magnetic run in fifty ended in another state."}}, "run_times": {"relaxation_and_ground_state": ["The learned potential PET-MAD, first guess at the structure, which DFT may not use (12 atoms): 13 s on 4 vCPUs (AMD EPYC).", "r²SCAN+rVV10 single point, 2 runs (12 atoms): 6 s (72 k-points, light settings) and 26 s (30 k-points, spin-polarised) on 4 vCPUs.", "r²SCAN+rVV10 single point, 8 runs (12 atoms): from 7 s (72 k-points, spin-polarised, light settings) to 50 s (320 k-points, spin-polarised) on 16 vCPUs (Intel Xeon), summing to 2.2 min.", "r²SCAN+rVV10 relaxation, 2 runs (12 atoms, 144 k-points, spin-polarised, 6 steps): 40 to 47 s each on 16 vCPUs (Intel Xeon).", "r²SCAN+rVV10 single point with band energies (12 atoms, 320 k-points, bands at 242 k-points, spin-polarised): 73 s on 16 vCPUs (Intel Xeon).", "r²SCAN+rVV10 single point with density of states (12 atoms, 72 k-points, 576-point k-mesh for the density of states, spin-polarised): 21 s on 16 vCPUs (Intel Xeon).", "r²SCAN+rVV10+SOC single point with density of states (12 atoms, 72 k-points, 576-point k-mesh for the density of states): 2.4 min on 16 vCPUs (Intel Xeon).", "Together these used 2.1 vCPU-hours."]}}